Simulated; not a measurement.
{"formula": "ZrF4", "space_group": "P4_2/m", "property": "orbital make-up of the electronic states", "method": {"name": "r²SCAN, with Löwdin's projections of the states", "program": "our DFT code", "known_error": "In our tests on 61 crystals, our DFT code and VASP agreed within 0.05 eV on a centre and 1 point on a share nine times in ten, but another choice of orbitals often changes a share by 10 to 60% of itself, and typically moves a centre by 0.1 eV, or by 0.3 for an early metal's d and 0.7 for a metal's p."}, "notes": ["Our DFT code projects the states on free atoms' orbitals, made orthogonal by Löwdin's method, and our own script averages over energy, so counts and shares are approximate.", "A shell's centre is the mean energy of the middle 80% of its filled states, over all its element's atoms, and its marks are the means around their 10% and 90% points. Its count includes its share of the bonds, so a formally empty shell has one too.", "What a shell has below the lowest energy that is counted, as in the 2s bands of N, O and F, is left out, so its count can be short.", "Energies are from the valence-band top, and states are counted down to −12 eV. A shell may have gaps between its marks, so its centre is a mean and needn't be a level. Weight in a distant band can pull a mark far out, and the centre too.", "The shares of the highest filled and the lowest empty state are means over any states that are degenerate with them. Those within 0.3 eV can differ, since a flatter band nearby can outweigh that state.", "The rest of the states lies in shells that aren't named, such as most elements' outer s, or in no orbital, as between the atoms. Most metals' empty p shells aren't projected on, so their neighbours' counts and shares take in part of that weight.", "The remaining notes are on the crystal's structure and ground state.", "The gap of a halide in r²SCAN is typically 25 to 35% too narrow, by our tests."], "values": {"filled_shells": {"Zr 4d": {"electrons_per_atom": 1.4, "centre_eV": -3.52, "lower_mark_eV": -4.4, "upper_mark_eV": -1.9}, "F 2p": {"electrons_per_atom": 5.5, "centre_eV": -2.12, "lower_mark_eV": -4.0, "upper_mark_eV": -0.7}}, "shares_within_0.3_eV_of_the_valence_band_top_percent": {"F 2p": 99, "Zr 4d": 1}, "shares_within_0.3_eV_of_the_conduction_band_bottom_percent": {"Zr 4d": 92, "F 2p": 7, "the rest": 1}, "shares_of_the_highest_filled_state_percent": {"F 2p": 99, "Zr 4d": 1}, "shares_of_the_lowest_empty_state_percent": {"Zr 4d": 95, "F 2p": 4}}, "structure": {"cell": {"a": 7.917, "c": 7.73}, "sites": [["Zr", "8k", 0.1804, 0.3173, 0.2301], ["F", "4i", 0, 0.5, 0.2982], ["F", "4j", 0.1646, 0.4617, 0], ["F", "4j", 0.2082, 0.1715, 0], ["F", "4j", 0.3188, 0.8046, 0], ["F", "8k", 0.0597, 0.7886, 0.1928], ["F", "8k", 0.2968, 0.5638, 0.2871]], "relaxed_in": "r²SCAN", "starting_structure": "a measured one from the Crystallography Open Database"}, "ground_state": {"method": "r²SCAN", "program": "our DFT code", "energy_above_hull_meV_per_atom": 0, "magnetic_order": "none"}, "run_times": {"this_property": ["Our DFT code, r²SCAN single point with density of states (40 atoms, 4×4×4 k-mesh, 7×7×7 k-mesh for the density of states): 49 s on 16 vCPUs (AMD EPYC)."]}}